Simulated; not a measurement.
{"formula": "TlSr2Cu2AmO7", "space_group": "Pmm2", "property": "band gap", "method": {"name": "HSE06, without phonons or spin–orbit coupling", "program": "dft", "known_error": "In our tests HSE06 gave no result for about one crystal in 500."}, "notes": ["The remaining notes are on the crystal's structure and ground state.", "Nearly all the compounds of Am from which the hull is built are copies of like elements' compounds, so a missing competing phase is likelier than usual.", "r²SCAN binds monovalent Cu in oxides too weakly against divalent Cu and the metal, by about 0.1 eV for each Cu atom in our test against measurement. So it makes Cu₂O unstable against CuO and Cu, though the real one is stable.", "A partly filled 5f shell has several states in r²SCAN, and a calculation can end in one that is up to 0.1 eV per atom above the lowest, with another gap and another ranking of the magnetic orders. In our tests against measurement, r²SCAN bound trivalent americium too weakly, by about 0.8 eV for each Am atom, and tetravalent by 0.4. So it can make americium divalent where it really isn't.", "The ground state's moments on americium are the spins alone, without the orbital moments that spin–orbit coupling brings. In trivalent americium, the usual kind, the orbital moment cancels the spin, so americium may really have no moment.", "r²SCAN puts the filled 5f levels of americium too high and the empty ones too low, which can close a gap.", "Without a U, r²SCAN can turn an insulating oxide or halide with moments into a metal.", "r²SCAN can give a metal moments that are too large, or that the real one lacks, and can choose the wrong order."], "structure": {"cell": {"a": 3.826, "b": 12.044, "c": 3.84}, "sites": [["Tl", "1a", 0, 0, 0], ["Sr", "2h", 0.5, 0.2061, 0.4458], ["Cu", "2g", 0, 0.3605, 0.9432], ["Am", "1d", 0.5, 0.5, 0.4435], ["O", "1c", 0.5, 0, 0.3663], ["O", "2g", 0, 0.1727, 0.927], ["O", "2g", 0, 0.3744, 0.4431], ["O", "2h", 0.5, 0.3748, 0.9441]], "relaxed_in": "r²SCAN", "starting_structure": "a guess, made by putting other elements into another crystal's structure, with its cell estimated from like compounds, by learned potentials and a fit to DFT's volumes"}, "values": {"band_gap_eV": null}, "ground_state": {"method": "r²SCAN", "program": "dft", "energy_above_hull_meV_per_atom": 29, "band_gap_eV": 0.0, "band_gap_with_spin_orbit_eV": 0.0, "magnetic_order": "antiferromagnetic"}, "notes_on_the_results": {"notes": ["HSE06 gave no result. The run of HSE06 didn't finish.", "The remaining notes are on the crystal's structure and ground state.", "Spin–orbit coupling takes the ground state's density of states at the Fermi level from 0.10 to 0.37 per eV per atom."]}, "run_times": {"this_property": ["HSE06 single point with band energies, unfinished, 2 runs (26 atoms, 56 k-points, bands at 5 k-points, spin-polarised): 10 h each on 32 vCPUs (Intel Xeon).", "PBEsol+U single point, 3 runs (26 atoms, 9 k-points, spin-polarised): 23 to 38 s each on 4 vCPUs, summing to 96 s.", "PBEsol+U search for the lowest filling of the orbitals (26 atoms, 9 k-points, spin-polarised, light settings): 62 s on 4 vCPUs (Intel Xeon).", "Together these used 640 vCPU-hours."]}}